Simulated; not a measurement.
{"formula": "CuI", "space_group": "F-43m", "property": "the elastic constants, and the bulk, shear and Young's moduli, in HSE06+D3", "method": {"name": "small strains in HSE06, starting from the crystal as relaxed in HSE06+D3", "program": "dft", "run_in": "HSE06+D3", "as_run": ["The DFT code strained the relaxed crystal in HSE06+D3. Its stresses are corrected for a coarse k-mesh by runs of r²SCAN+rVV10."], "in_general": "The crystal is relaxed in HSE06, with D3 dispersion if its ground state is in HSE06+D3 or has layers, chains or molecules, and strained slightly along each independent direction, in its magnetic order. Each cell's atoms are relaxed on a coarse k-mesh, and r²SCAN's change of stress on a fine one corrects for that, except in magnetic, correlated or nearly gapless insulators. The moduli are Hill's means at 0 K. The DFT code relaxes the crystal and each strained cell's atoms, and gives the stresses. Our own scripts combine them and fit the constants."}, "notes": ["The DFT code strained the relaxed crystal in HSE06+D3. Its stresses are corrected for a coarse k-mesh by runs of r²SCAN+rVV10."], "values": {"bulk_modulus_in_HSE06+D3_in_GPa": 46, "shear_modulus_in_HSE06+D3_in_GPa": 14, "Young's_modulus_in_HSE06+D3_in_GPa": 39}, "structure": {"cell": {"a": 5.965}, "sites": [["Cu", "4a", 0, 0, 0], ["I", "4c", 0.25, 0.25, 0.25]], "relaxed_in": "HSE06+D3", "starting_structure": "a measured one from the Crystallography Open Database"}, "notes_on_the_results": {"notes": ["Elastic constants in GPa (atoms relaxed under strains of about 1%): C₁₁ = 56.5, C₁₂ = 40.4, C₄₄ = 21.2.", "A polycrystal, by Hill's mean: bulk modulus 45.8 GPa, shear modulus 14.4 GPa, Young's modulus 39.1 GPa, Poisson's ratio 0.36.", "Held at the hybrid's lattice and not its own, and with its atoms relaxed, r²SCAN+rVV10 gives a bulk modulus of 49.4 GPa and a shear modulus of 15.4 GPa."]}, "run_times": {"this_calculation": ["r²SCAN+rVV10 relaxation in a fixed cell for the elastic constants, 3 runs (2 atoms, 7×7×7 k-mesh): from 4 s (1 step) to 16 s (3 steps) on 4 vCPUs (Intel Xeon), summing to 36 s.", "HSE06+D3 relaxation in a fixed cell for the elastic constants, 2 runs (2 atoms, 5×5×5 k-mesh, 1 step): 7 s each on 16 vCPUs (Intel Xeon).", "r²SCAN+rVV10 single point for the elastic constants, 4 runs (2 atoms): from 3 s (5×5×5 k-mesh) to 4 s (7×7×7 k-mesh) on 4 vCPUs (Intel Xeon), summing to 14 s.", "Together these used 7.1 vCPU-minutes."]}}